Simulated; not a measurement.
{"formula": "Sr2Ge2Se5", "space_group": "P2_1/c", "property": "point defect", "of": {"defect": "Cl on Se's site", "site": ["Se", "4e", 0.3224, 0.5079, 0.286]}, "method": {"name": "r²SCAN+rVV10 supercell at one k-point, searched from several starting structures in PBEsol, corrected for its size, and set against HSE06's band edges", "program": "VASP 6.6.1, with our DFT code for the band edges and the permittivity, and pydefect 0.10.1 for the correction"}, "notes": ["The remaining notes are on the crystal's structure and ground state.", "The gap in r²SCAN+rVV10 is typically 20 to 30% too narrow, by our tests."], "caution": "Some of these results are doubtful; see the notes after them.", "structure": {"cell": {"a": 8.451, "b": 12.29, "c": 12.094, "beta": 130.58}, "sites": [["Sr", "4e", 0.0142, 0.1625, 0.4685], ["Sr", "4e", 0.4597, 0.6971, 0.5211], ["Ge", "4e", 0.1589, 0.0507, 0.1638], ["Ge", "4e", 0.4861, 0.0195, 0.6879], ["Se", "4e", 0.0656, 0.2056, 0.2214], ["Se", "4e", 0.0996, 0.0887, 0.9406], ["Se", "4e", 0.253, 0.5575, 0.9575], ["Se", "4e", 0.3224, 0.5079, 0.286], ["Se", "4e", 0.4776, 0.7125, 0.7928]], "relaxed_in": "r²SCAN+rVV10", "starting_structure": "a calculated one from the Materials Project"}, "values": {"host_band_gap_eV": 2.15, "stable_charges": [1, -1], "further_charges_may_be_stable": true, "transition_levels": [{"charges": "+1/-1", "above_valence_band_eV": 1.8, "below_conduction_band_eV": 0.35}], "formation_energy_with_fermi_level_at_valence_band_top_eV": {"+1": -0.83, "-1": 2.76, "-2": 5.18}, "formation_energy_with_fermi_level_in_mid_gap_eV": 0.24, "growth_for_these_energies": {"favours_the_defect": "most", "chemical_potentials_from_elements_at_0_K_eV": {"Cl": -2.17, "Se": -0.48}, "in_equilibrium_with": ["elemental Ge", "solid GeSe from Alexandria", "solid SrCl₂ from the Materials Project"]}}, "ground_state": {"method": "r²SCAN+rVV10", "program": "our DFT code", "energy_above_hull_meV_per_atom": 0, "magnetic_order": "none"}, "notes_on_the_results": {"notes": ["Charges from +1 to −3 were calculated, in a supercell of 72 atoms whose images lie 12.1 Å apart. There, at one mean-value k-point, away from Γ, VASP relaxed 19 defect structures with PBEsol, and then, with r²SCAN+rVV10, the best at each charge that the defect held. A relaxation stops, often at its first step in the second functional, once it is predicted to gain under 4 meV more in the first or 8 meV in the second, and that gain is counted. One that runs out of steps may have up to 50 meV left. The size correction (after Kumagai and Oba) uses a static permittivity of 11.5 to 15.6 by axis. Of three sites it is on the one that is lowest at a charge of +1, by 0.59 and 0.85 eV in PBEsol. Its other charges were started only there, and on another site its levels may differ. Of the five sites that Se has, only three were calculated.", "Aligned by the mean electrostatic potential, HSE06's valence-band top lies 0.30 eV below r²SCAN+rVV10's, and its conduction-band bottom 0.21 eV above r²SCAN+rVV10's, whose gap is 1.63 eV with the supercell's settings. Unless it is said below, a deep level stays put while those edges move, so its depth changes by that edge's shift.", "The level (+1/−1) is where those two charges cross, but the charge 0 may be stable between them, since the search for a trapped electron found only one that has at most a quarter of its orbital on any one atom, and whose depth this method can't give. The charge of −1 may not be stable at all, since the state at a charge of 0 may lie lower.", "At a charge of +1, it has 3 Sr at 2.96 to 3.01 Å, 1 Ge at 3.48 Å and 2 Se at 3.50 to 3.58 Å, where Se had 1 Ge at 2.36 Å, 2 Sr at 3.10 to 3.13 Å and 2 Se at 3.61 to 3.66 Å, and lies 0.3 Å off the site, and one Ge atom has moved 1.0 Å away from the defect's site. At a charge of −1, it has 1 Ge at 2.82 Å, 3 Sr at 2.97 to 3.07 Å and 1 Se at 3.34 Å, where Se had 1 Ge at 2.36 Å and 3 Sr at 3.10 to 3.25 Å, and lies 0.6 Å off the site, and 2 Ge atoms have moved 1.0 to 1.1 Å off their sites.", "At a charge of −3 it or the atoms near it can rearrange, but the best such structure that was found misses being stable by 0.22 eV where it comes nearest: it has 1 Ge at 2.89 Å, 3 Sr at 2.97 to 3.06 Å and 2 Se at 3.34 to 3.53 Å, where Se had 1 Ge at 2.36 Å and 2 Sr at 3.10 to 3.13 Å, and lies 0.6 Å off the site, and 2 Ge atoms have moved 1.2 Å off their sites.", "These further numbers aren't settled. A state at a charge of 0 isn't counted, since a carrier might trap itself more deeply. If it is counted, then by r²SCAN+rVV10's own states, at +1, 0, −1, −2 and −3, (+1/0) lies 0.23 eV inside the conduction band. At a charge of 0 the search for a trapped electron found one that is bound by 0.21 eV, but only 20% of it lies on its leading atom. The distortion that traps the electron costs 0.47 eV, so that its light would peak at 1.46 eV.", "These numbers aren't settled, and are only for information. With the Fermi level at the valence-band top, the formation energy came out at 7.27 eV at a charge of −3.", "Cl₂ is taken as no richer than at 1000 K and 1 bar, and all else is at 0 K. With the Fermi level less than 0.83 eV above the valence-band top its energy is below zero, so it would form until it had pushed the Fermi level back.", "At a charge of −2, where it isn't stable, the last carriers may be the band's own, which only so small a cell holds near the defect. Only the nearest neighbours are listed, so longer bonds may be left out."], "on_the_method": {"known_error": "Twenty donors' levels were 0.15 eV from measured ones on average, but the seven deeper than 0.1 eV were 0.4 off and the worst 1.4; formation energies were 0.5 eV off for Schottky and Frenkel pairs, nearly all in halides, and a like calculation of neutral oxygen vacancies was 0.8 eV off."}}, "run_times": {"this_property": ["Our DFT code, r²SCAN single point (36 atoms, 12 k-points): 48 s on 4 vCPUs (AMD EPYC).", "Our DFT code, r²SCAN single point (36 atoms, 54 k-points): 38 s on 16 vCPUs (AMD EPYC).", "Our DFT code, r²SCAN single point with band energies, 3 runs (36 atoms, 12 k-points): from 33 s (bands at 29 k-points) to 57 s (bands at 54 k-points) on 16 vCPUs (AMD EPYC), summing to 2.0 min.", "Our DFT code, HSE06 single point with band energies (36 atoms, 8 k-points, bands at 2 k-points): 6.0 min on 32 vCPUs (AMD EPYC).", "Our DFT code, r²SCAN single point with band energies (36 atoms, 24 k-points, bands at 4 k-points): 19 s on 16 vCPUs (AMD EPYC).", "Our DFT code, r²SCAN DFPT Γ-point phonons, permittivity and Born charges with their ground state (36 atoms, 24 k-points, further k-points of its own for the field's response): 7.3 min on 16 vCPUs (AMD EPYC).", "pydefect, finite-size charge corrections, 31 runs: 2 to 4 s each on 4 vCPUs (AMD EPYC), summing to 71 s.", "Its runs, timed or not, include those on the perfect crystal, and any on an element, but not those behind its hull of competing phases."]}}